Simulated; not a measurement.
{"formula": "K6Si2OS6", "space_group": "P2_1/c", "property": "spin–orbit splittings at the band edges", "method": {"name": "r²SCAN with spin–orbit coupling", "program": "dft", "known_error": "In our tests on 11 semiconductors with no atom heavier than tellurium, r²SCAN's split-off energies were typically 5% under the measured ones (in Carrier and Wei, arXiv:cond-mat/0403409), while its gaps are usually too narrow, and its spin splittings have had only one test against measurement (Sakano et al., arXiv:1205.3005)."}, "notes": ["The bands, and so the gap, were made self-consistent with spin–orbit coupling, with no atom moved.", "The crystal has an inversion, which with time reversal keeps every level twofold, so no band's spins are split.", "Coordinates of k are in the reciprocal axes of the conventional cell.", "The remaining notes are on the crystal's structure and ground state.", "The gap in r²SCAN+rVV10 is typically 20 to 30% too narrow, by our tests."], "values": {"r²SCAN_gap_without_the_coupling_eV": 3.94, "r²SCAN_gap_with_the_coupling_eV": 3.94, "valence_top_at": "near k = (0, 0.17, 0)", "conduction_bottom_at": "Γ", "valence_spin_splitting_meV": 0, "valence_spin_splitting_coefficient_α_eV_Å": 0, "conduction_spin_splitting_meV": 0, "conduction_spin_splitting_coefficient_α_eV_Å": 0}, "structure": {"cell": {"a": 8.623, "b": 11.625, "c": 8.285, "beta": 111.44}, "sites": [["K", "4e", 0.0494, 0.2195, 0.6916], ["K", "4e", 0.2692, 0.5629, 0.2821], ["K", "4e", 0.4954, 0.1707, 0.4892], ["Si", "4e", 0.1851, 0.5106, 0.6508], ["O", "2a", 0, 0, 0], ["S", "4e", 0.1623, 0.0237, 0.3925], ["S", "4e", 0.259, 0.682, 0.6312], ["S", "4e", 0.3313, 0.1161, 0.0885]], "relaxed_in": "r²SCAN+rVV10", "starting_structure": "a calculated one from the Materials Project"}, "ground_state": {"method": "r²SCAN+rVV10", "program": "dft", "energy_above_hull_meV_per_atom": 0, "magnetic_order": "none"}, "notes_on_the_results": {"notes": ["Without the coupling, neither edge is a threefold level that lies clear of the other bands, so no split-off energy is given."]}, "run_times": {"this_property": ["r²SCAN single point (30 atoms, 12 k-points): 19 s on 4 vCPUs (AMD EPYC).", "r²SCAN single point (30 atoms, 48 k-points): 14 s on 16 vCPUs (AMD EPYC).", "r²SCAN single point with band energies, 2 runs (30 atoms, 12 k-points): 9 s (bands at 5 k-points) and 26 s (bands at 62 k-points) on 16 vCPUs (AMD EPYC).", "r²SCAN+SOC single point with band energies (30 atoms, 12 k-points, with a search for the band edges over many further k-points): 37 s on 16 vCPUs (AMD EPYC).", "Together these used 24 vCPU-minutes."]}}